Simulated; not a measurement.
{"pair": "H–Zr", "atomic_numbers": [1, 40], "series": ["Short-range repulsion between H and another atom", "Short-range repulsion between Zr and another atom"], "about": "The energy of two neutral atoms as they're pushed together, over that of the separate atoms in the same method. It sets how an ion scatters and slows in plasma etching, sputtering and implantation. Each value is that of the lowest electronic state found with the nuclei at rest. A real collision can be too fast to stay in that state, and can eject electrons, and in a solid the neighbours change the last few eV.", "method": "All-electron calculations in PySCF, spin-unrestricted, with scalar relativity (spin-free X2C), Gaussian nuclei, density fitting and no spin–orbit coupling. The basis is Dyall's uncontracted all-electron triple-zeta one, to which we added even-tempered diffuse functions, and d and f functions in its gaps. It has no counterpoise correction. Of the functionals, r²SCAN is the main one, and only ωB97M-V has a term for dispersion.", "search": "At each distance r²SCAN searched the spins and the numbers of filled σ, π, δ and φ orbitals, in the like double-zeta basis, with real orbitals and the symmetry C2v. It moved one electron at a time, tried the neighbouring distances' configurations and orbitals, and tried opposite spins on the two atoms. The other methods ranked up to twelve of its configurations within 2 eV of its lowest, in that basis. Its own lowest few and each of theirs were then run in the triple-zeta basis, where each method gives its lowest. They all start from r²SCAN's orbitals, so they can miss a state that it puts higher or lacks, as where Hartree–Fock would part the two spins further, or slide into another of the same symmetry. No solution's stability was tested, so one may be a saddle point, and too high. For each free atom, up to eight within 2 eV were run in every method. A d-block atom was also run from every high-spin filling of its s and d orbitals, and of their hybrids. Under about 100 eV, Hartree–Fock then made a like search of its own for the pair, and gives the lower of its two results. MP2 and CCSD(T) weren't run on that search's states.", "correlated_methods": "CCSD(T) is unrestricted MP2 in the triple-zeta basis, plus the difference between CCSD(T) and MP2 in the double-zeta one, without its highest empty orbitals. For the pair it's the lowest over the configurations that are lowest in r²SCAN, ωB97M-V or MP2. A run with an amplitude over 0.6 has broken down, and isn't counted, for the pair or for an atom. CCSD(T) also needs the same Hartree–Fock determinant in both bases. So under 100 eV it isn't given where a jump in the difference between their MP2 correlation energies suggests otherwise, as at about 0.2% of points. MP2 and CCSD(T) correlate the outer 31 of the 41 electrons, and are given only at distances where a gap still lies between those and the rest. In MP2 tests of four heavy pairs that freeze shallow shells, that raised the repulsion by up to 4% at 20 to 110 eV, and by up to 16% at a few eV.", "formulas": "ZBL, Kr–C and Molière aren't calculations of this pair. They're the general screened Coulomb formulas that simulators of sputtering and implantation use, with the last two on Firsov's screening length, as in SDTrimSP's manual (Mutzke et al., report IPP 2019-02).", "numerical_checks": "A sample of 89 pairs was searched again, about twice as widely. Atoms with open d shells are the hardest to search, and there is one such atom in 39 of those pairs, and two in 14. Of the sample's 1845 distances, the second search was over 0.05 eV lower at 5 (at worst by 0.08 eV, for Mg–La at 2.2 Å, or 4% of its energy of 2.11 eV), and the first at 4 (at worst by 0.12 eV, for Br–Zr at 2 Å, or 7.1% of its energy of -1.67 eV). At 24 test geometries of 12 pairs, a much finer grid, exact integrals on the same density, and dropping fewer nearly dependent functions each moved r²SCAN's repulsion by at most 0.004 eV, and at most 0.7%.", "lab_check": "This sort of pair hasn't been checked against measurements, which we have only for pairs of noble gases. Pairs of noble gases missed our check against 26 curves of 14 pairs, which were fitted to the scattering of fast beams between 1954 and 1974, and mostly come from one review (Leonas, Sov. Phys. Usp. 15, 266 (1973)). At the middles of those curves, from 0.4 to 78 eV, r²SCAN's closest approach is off by a mean 5.4% (the mark was 5%, the signed mean is +3.7% and the worst 13%), CCSD(T)'s by 5.4% and the ZBL formula's by 9.7%. In its changes between pairs, of a mean 0.61 Å, r²SCAN is off by 21% (the mark was a third), with the right sign in 219 of the 222 over 0.1 Å.", "doubts": ["CCSD(T) puts the free Zr atom's configuration that is lowest in r²SCAN 0.7 eV over another. So the two methods' curves end in unlike atoms, and r²SCAN's last few eV are less sure, as are the formulas' errors against them."], "free_atoms_in_r²SCAN": {"H": {"spin": 1, "highest_filled_level_eV": -8.03}, "Zr": {"spin": 4, "highest_filled_level_eV": -3.19, "spin_in_other_methods": {"LDA": 2, "ωB97M-V": 2, "Hartree–Fock": 2, "MP2": 2, "CCSD(T)": 2}}}, "energies_eV": [{"distance_Å": 0.05, "r²SCAN": 7663.1, "LDA": 7663.2, "PBE0": 7663.0, "ωB97M-V": 7663.7, "Hartree–Fock": 7664.5, "MP2": 7663.7, "CCSD(T)": 7664.0, "ZBL": 7968.3, "Kr–C": 7975.2, "Molière": 7584.9}, {"distance_Å": 0.07, "r²SCAN": 4800.1, "LDA": 4799.8, "PBE0": 4799.9, "ωB97M-V": 4800.5, "Hartree–Fock": 4801.4, "MP2": 4800.5, "CCSD(T)": 4800.8, "ZBL": 5022.3, "Kr–C": 5002.5, "Molière": 4761.4}, {"distance_Å": 0.1, "r²SCAN": 2815.7, "LDA": 2815.1, "PBE0": 2815.5, "ωB97M-V": 2816.1, "Hartree–Fock": 2817.0, "MP2": 2816.0, "CCSD(T)": 2816.3, "ZBL": 2960.6, "Kr–C": 2926.1, "Molière": 2793.7}, {"distance_Å": 0.125, "r²SCAN": 1958.5, "LDA": 1957.9, "PBE0": 1958.3, "ωB97M-V": 1958.9, "Hartree–Fock": 1959.7, "MP2": 1958.7, "CCSD(T)": 1959.0, "ZBL": 2074.7, "Kr–C": 2039.7, "Molière": 1951.2}, {"distance_Å": 0.15, "r²SCAN": 1422.8, "LDA": 1422.4, "PBE0": 1422.7, "ωB97M-V": 1423.2, "Hartree–Fock": 1423.9, "MP2": 1423.0, "CCSD(T)": 1423.2, "ZBL": 1525.4, "Kr–C": 1494.5, "Molière": 1431.7}, {"distance_Å": 0.2, "r²SCAN": 824.9, "LDA": 824.6, "PBE0": 824.9, "ωB97M-V": 825.4, "Hartree–Fock": 826.0, "MP2": 825.0, "CCSD(T)": 825.3, "ZBL": 904.8, "Kr–C": 885.0, "Molière": 851.3}, {"distance_Å": 0.25, "r²SCAN": 529.2, "LDA": 528.7, "PBE0": 529.1, "ωB97M-V": 529.6, "Hartree–Fock": 530.4, "MP2": 529.3, "CCSD(T)": 529.6, "ZBL": 581.4, "Kr–C": 570.7, "Molière": 554.1}, {"distance_Å": 0.3, "r²SCAN": 365.8, "LDA": 365.1, "PBE0": 365.8, "ωB97M-V": 366.3, "Hartree–Fock": 367.3, "MP2": 366.1, "CCSD(T)": 366.4, "ZBL": 393.8, "Kr–C": 389.0, "Molière": 383.8}, {"distance_Å": 0.35, "r²SCAN": 265.0, "LDA": 264.2, "PBE0": 265.0, "ωB97M-V": 265.4, "Hartree–Fock": 266.6, "MP2": 265.3, "CCSD(T)": 265.4, "ZBL": 277.3, "Kr–C": 275.7, "Molière": 278.1}, {"distance_Å": 0.4, "r²SCAN": 196.8, "LDA": 195.5, "PBE0": 196.6, "ωB97M-V": 196.8, "Hartree–Fock": 198.4, "MP2": 196.7, "CCSD(T)": 196.8, "ZBL": 201.1, "Kr–C": 201.1, "Molière": 208.4}, {"distance_Å": 0.45, "r²SCAN": 147.7, "LDA": 146.4, "PBE0": 147.3, "ωB97M-V": 147.5, "Hartree–Fock": 149.5, "MP2": 147.5, "CCSD(T)": 147.6, "ZBL": 149.4, "Kr–C": 150.1, "Molière": 160.2}, {"distance_Å": 0.5, "r²SCAN": 111.5, "LDA": 110.3, "PBE0": 111.2, "ωB97M-V": 111.4, "Hartree–Fock": 113.2, "MP2": 111.4, "CCSD(T)": 111.5, "ZBL": 113.2, "Kr–C": 114.1, "Molière": 125.6}, {"distance_Å": 0.6, "r²SCAN": 64.85, "LDA": 63.91, "PBE0": 64.56, "ωB97M-V": 64.62, "Hartree–Fock": 66.29, "MP2": 64.85, "CCSD(T)": 64.67, "ZBL": 68.27, "Kr–C": 68.89, "Molière": 80.49}, {"distance_Å": 0.7, "r²SCAN": 38.82, "LDA": 37.94, "PBE0": 38.5, "ωB97M-V": 38.35, "Hartree–Fock": 40.0, "MP2": 38.53, "CCSD(T)": 38.41, "ZBL": 43.26, "Kr–C": 43.58, "Molière": 53.63}, {"distance_Å": 0.8, "r²SCAN": 23.69, "LDA": 22.71, "PBE0": 23.31, "ωB97M-V": 23.15, "Hartree–Fock": 24.77, "MP2": 23.28, "CCSD(T)": 23.21, "ZBL": 28.47, "Kr–C": 28.59, "Molière": 36.68}, {"distance_Å": 0.9, "r²SCAN": 14.44, "LDA": 13.48, "PBE0": 14.09, "ωB97M-V": 13.96, "Hartree–Fock": 15.58, "MP2": 14.07, "CCSD(T)": 14.04, "ZBL": 19.29, "Kr–C": 19.31, "Molière": 25.54}, {"distance_Å": 1.0, "r²SCAN": 8.574, "LDA": 7.626, "PBE0": 8.251, "ωB97M-V": 8.163, "Hartree–Fock": 9.773, "MP2": 8.261, "CCSD(T)": 8.239, "ZBL": 13.38, "Kr–C": 13.35, "Molière": 18.03}, {"distance_Å": 1.1, "r²SCAN": 4.703, "LDA": 3.789, "PBE0": 4.415, "ωB97M-V": 4.357, "Hartree–Fock": 5.939, "MP2": 4.478, "CCSD(T)": 4.441, "ZBL": 9.459, "Kr–C": 9.411, "Molière": 12.87}, {"distance_Å": 1.2, "r²SCAN": 2.068, "LDA": 1.222, "PBE0": 1.838, "ωB97M-V": 1.805, "Hartree–Fock": 3.326, "MP2": 1.967, "CCSD(T)": 1.894, "ZBL": 6.794, "Kr–C": 6.735, "Molière": 9.264}, {"distance_Å": 1.3, "r²SCAN": 0.237, "LDA": -0.5, "PBE0": 0.097, "ωB97M-V": 0.087, "Hartree–Fock": 1.409, "MP2": 0.295, "CCSD(T)": 0.179, "ZBL": 4.948, "Kr–C": 4.88, "Molière": 6.716}, {"distance_Å": 1.4, "r²SCAN": -1.001, "LDA": -1.637, "PBE0": -1.055, "ωB97M-V": -1.053, "Hartree–Fock": 0.054, "MP2": -0.894, "CCSD(T)": -0.996, "ZBL": 3.648, "Kr–C": 3.573, "Molière": 4.898}, {"distance_Å": 1.5, "r²SCAN": -1.815, "LDA": -2.359, "PBE0": -1.865, "ωB97M-V": -1.786, "Hartree–Fock": -0.876, "MP2": -1.599, "CCSD(T)": -1.727, "ZBL": 2.719, "Kr–C": 2.638, "Molière": 3.59}], "closest_approach": {"about": "The turning point of a head-on collision with that energy in the centre-of-mass frame, by interpolating each method's energies.", "values": [{"energy_eV": 1, "distance_Å": {"r²SCAN": 1.254, "LDA": 1.211, "PBE0": 1.243, "ωB97M-V": 1.242, "Hartree–Fock": 1.327, "MP2": 1.253, "CCSD(T)": 1.247, "ZBL": 1.869, "Kr–C": 1.835, "Molière": 1.926}, "formulas'_errors_in_%_of_r²SCAN's_distance": {"ZBL": 49.1, "Kr–C": 46.4, "Molière": 53.6}, "of_the_methods_but_Hartree–Fock": {"spread_in_%_of_r²SCAN's_distance": 3.4, "against_ZBL": "all stop the atoms closer together"}}, {"energy_eV": 3, "distance_Å": {"r²SCAN": 1.16, "LDA": 1.127, "PBE0": 1.15, "ωB97M-V": 1.148, "Hartree–Fock": 1.215, "MP2": 1.154, "CCSD(T)": 1.152, "ZBL": 1.466, "Kr–C": 1.457, "Molière": 1.559}, "formulas'_errors_in_%_of_r²SCAN's_distance": {"ZBL": 26.4, "Kr–C": 25.6, "Molière": 34.3}, "of_the_methods_but_Hartree–Fock": {"spread_in_%_of_r²SCAN's_distance": 2.9, "against_ZBL": "all stop the atoms closer together"}}, {"energy_eV": 10, "distance_Å": {"r²SCAN": 0.971, "LDA": 0.954, "PBE0": 0.965, "ωB97M-V": 0.963, "Hartree–Fock": 0.995, "MP2": 0.965, "CCSD(T)": 0.965, "ZBL": 1.084, "Kr–C": 1.082, "Molière": 1.177}, "formulas'_errors_in_%_of_r²SCAN's_distance": {"ZBL": 11.5, "Kr–C": 11.4, "Molière": 21.1}, "of_the_methods_but_Hartree–Fock": {"spread_in_%_of_r²SCAN's_distance": 1.8, "against_ZBL": "all stop the atoms closer together"}}, {"energy_eV": 30, "distance_Å": {"r²SCAN": 0.752, "LDA": 0.746, "PBE0": 0.75, "ωB97M-V": 0.748, "Hartree–Fock": 0.76, "MP2": 0.749, "CCSD(T)": 0.749, "ZBL": 0.787, "Kr–C": 0.788, "Molière": 0.855}, "formulas'_errors_in_%_of_r²SCAN's_distance": {"ZBL": 4.7, "Kr–C": 4.8, "Molière": 13.7}, "of_the_methods_but_Hartree–Fock": {"spread_in_%_of_r²SCAN's_distance": 0.8, "against_ZBL": "all stop the atoms closer together"}}, {"energy_eV": 100, "distance_Å": {"r²SCAN": 0.52, "LDA": 0.518, "PBE0": 0.519, "ωB97M-V": 0.519, "Hartree–Fock": 0.523, "MP2": 0.52, "CCSD(T)": 0.52, "ZBL": 0.524, "Kr–C": 0.525, "Molière": 0.55}, "formulas'_errors_in_%_of_r²SCAN's_distance": {"ZBL": 0.8, "Kr–C": 1.1, "Molière": 5.8}, "of_the_methods_but_Hartree–Fock": {"spread_in_%_of_r²SCAN's_distance": 0.4, "against_ZBL": "all stop the atoms closer together"}}, {"energy_eV": 300, "distance_Å": {"r²SCAN": 0.3302, "LDA": 0.3298, "PBE0": 0.3301, "ωB97M-V": 0.3304, "Hartree–Fock": 0.331, "MP2": 0.3303, "CCSD(T)": 0.3304, "ZBL": 0.3384, "Kr–C": 0.3373, "Molière": 0.3377}, "formulas'_errors_in_%_of_r²SCAN's_distance": {"ZBL": 2.5, "Kr–C": 2.2, "Molière": 2.3}, "of_the_methods_but_Hartree–Fock": {"spread_in_%_of_r²SCAN's_distance": 0.2, "against_ZBL": "all stop the atoms closer together"}}, {"energy_eV": 1000, "distance_Å": {"r²SCAN": 0.181, "LDA": 0.181, "PBE0": 0.181, "ωB97M-V": 0.1811, "Hartree–Fock": 0.1812, "MP2": 0.1811, "CCSD(T)": 0.1811, "ZBL": 0.1897, "Kr–C": 0.1874, "Molière": 0.1834}, "formulas'_errors_in_%_of_r²SCAN's_distance": {"ZBL": 4.8, "Kr–C": 3.5, "Molière": 1.3}, "of_the_methods_but_Hartree–Fock": {"spread_in_%_of_r²SCAN's_distance": 0.0, "against_ZBL": "all stop the atoms closer together"}}, {"energy_eV": 3000, "distance_Å": {"r²SCAN": 0.096, "LDA": 0.096, "PBE0": 0.096, "ωB97M-V": 0.096, "Hartree–Fock": 0.096, "MP2": 0.096, "CCSD(T)": 0.096, "ZBL": 0.0991, "Kr–C": 0.0984, "Molière": 0.0955}, "formulas'_errors_in_%_of_r²SCAN's_distance": {"ZBL": 3.3, "Kr–C": 2.5, "Molière": -0.5}, "of_the_methods_but_Hartree–Fock": {"spread_in_%_of_r²SCAN's_distance": 0.0, "against_ZBL": "all stop the atoms closer together"}}]}, "momentum_transfer_cross_section": {"about": "The classical scattering integral of 1 − cos θ over the impact area, at that energy in the centre-of-mass frame, by our own quadrature. A calculated curve counts only where it's positive, so the pair's attraction is left out. The nuclear stopping is the energy that the moving atom loses to one at rest, integrated over the impact area, and so is that area times half its loss in a head-on collision. It's for the elements' mean masses, and leaves out electronic stopping.", "values": [{"energy_eV": 100, "area_Å²": {"r²SCAN": 1.11, "LDA": 1.1, "PBE0": 1.11, "ωB97M-V": 1.11, "Hartree–Fock": 1.12, "MP2": 1.11, "CCSD(T)": 1.11, "ZBL": 1.14, "Kr–C": 1.15, "Molière": 1.31}, "formulas'_errors_in_%_of_r²SCAN's_area": {"ZBL": 2.8, "Kr–C": 3.5, "Molière": 18.0}, "nuclear_stopping": {"H on Zr": {"energy_in_the_laboratory_eV": 101, "eV_Å²": {"r²SCAN": 2.42, "ZBL": 2.49}}, "Zr on H": {"energy_in_the_laboratory_eV": 9150, "eV_Å²": {"r²SCAN": 219.0, "ZBL": 226.0}}}}, {"energy_eV": 300, "area_Å²": {"r²SCAN": 0.501, "LDA": 0.498, "PBE0": 0.5, "ωB97M-V": 0.501, "Hartree–Fock": 0.504, "MP2": 0.501, "CCSD(T)": 0.501, "ZBL": 0.507, "Kr–C": 0.508, "Molière": 0.534}, "formulas'_errors_in_%_of_r²SCAN's_area": {"ZBL": 1.3, "Kr–C": 1.5, "Molière": 6.6}, "nuclear_stopping": {"H on Zr": {"energy_in_the_laboratory_eV": 303, "eV_Å²": {"r²SCAN": 3.28, "ZBL": 3.33}}, "Zr on H": {"energy_in_the_laboratory_eV": 27450, "eV_Å²": {"r²SCAN": 297.0, "ZBL": 301.0}}}}, {"energy_eV": 1000, "area_Å²": {"r²SCAN": 0.164, "LDA": 0.164, "PBE0": 0.164, "ωB97M-V": 0.165, "Hartree–Fock": 0.165, "MP2": 0.165, "CCSD(T)": 0.165, "ZBL": 0.177, "Kr–C": 0.175, "Molière": 0.171}, "formulas'_errors_in_%_of_r²SCAN's_area": {"ZBL": 7.8, "Kr–C": 6.1, "Molière": 3.9}, "nuclear_stopping": {"H on Zr": {"energy_in_the_laboratory_eV": 1011, "eV_Å²": {"r²SCAN": 3.6, "ZBL": 3.88}}, "Zr on H": {"energy_in_the_laboratory_eV": 91500, "eV_Å²": {"r²SCAN": 325.0, "ZBL": 351.0}}}}, {"energy_eV": 3000, "area_Å²": {"r²SCAN": 0.0519, "LDA": 0.0518, "PBE0": 0.0518, "ωB97M-V": 0.0519, "Hartree–Fock": 0.0519, "MP2": 0.0519, "CCSD(T)": 0.0519, "ZBL": 0.0558, "Kr–C": 0.0547, "Molière": 0.0522}, "formulas'_errors_in_%_of_r²SCAN's_area": {"ZBL": 7.7, "Kr–C": 5.5, "Molière": 0.6}, "nuclear_stopping": {"H on Zr": {"energy_in_the_laboratory_eV": 3033, "eV_Å²": {"r²SCAN": 3.4, "ZBL": 3.66}}, "Zr on H": {"energy_in_the_laboratory_eV": 274500, "eV_Å²": {"r²SCAN": 308.0, "ZBL": 331.0}}}}]}, "electronic_states": {"about": "In r²SCAN. The screening is the energy as a share of the bare nuclei's repulsion. The spin is the excess of electrons with one spin over those with the other, or 2S. Where S² is well over S(S + 1), the determinant mixes several spin states, and its spin needn't be the true ground state's. Other methods' spins are given where their lowest configuration's differs. A dipole is positive if the second atom's end is. The next configuration's energy is over the lowest's, and is given only where one that was run lies within 1 eV. It has to differ in its numbers of σ, π, δ or φ electrons, or of doubly filled orbitals.", "values": [{"distance_Å": 0.05, "screening": 0.665, "electrons": "18 σ, 18 π, 5 δ", "spin": 5, "S²": 8.75, "highest_filled_level_eV": -3.89, "dipole_D": 0.21, "next_configuration_eV": 0.21, "starts_tried": 20}, {"distance_Å": 0.07, "screening": 0.583, "electrons": "18 σ, 18 π, 5 δ", "spin": 5, "S²": 8.75, "highest_filled_level_eV": -4.02, "dipole_D": 0.09, "next_configuration_eV": 0.31, "starts_tried": 21}, {"distance_Å": 0.1, "screening": 0.489, "electrons": "18 σ, 18 π, 5 δ", "spin": 5, "S²": 8.75, "highest_filled_level_eV": -4.03, "dipole_D": -0.09, "next_configuration_eV": 0.41, "starts_tried": 21}, {"distance_Å": 0.125, "screening": 0.425, "electrons": "18 σ, 18 π, 5 δ", "spin": 5, "S²": 8.75, "highest_filled_level_eV": -4.02, "dipole_D": -0.18, "next_configuration_eV": 0.44, "starts_tried": 21}, {"distance_Å": 0.15, "screening": 0.371, "electrons": "18 σ, 18 π, 5 δ", "spin": 5, "S²": 8.75, "highest_filled_level_eV": -4.02, "dipole_D": -0.21, "next_configuration_eV": 0.46, "starts_tried": 21}, {"distance_Å": 0.2, "screening": 0.286, "electrons": "18 σ, 18 π, 5 δ", "spin": 5, "S²": 8.75, "highest_filled_level_eV": -4.03, "dipole_D": -0.19, "next_configuration_eV": 0.46, "starts_tried": 21}, {"distance_Å": 0.25, "screening": 0.23, "electrons": "18 σ, 18 π, 5 δ", "spin": 5, "S²": 8.75, "highest_filled_level_eV": -4.05, "dipole_D": -0.14, "next_configuration_eV": 0.5, "starts_tried": 20}, {"distance_Å": 0.3, "screening": 0.191, "electrons": "18 σ, 18 π, 5 δ", "spin": 5, "S²": 8.75, "highest_filled_level_eV": -4.04, "dipole_D": -0.1, "next_configuration_eV": 0.57, "starts_tried": 16}, {"distance_Å": 0.35, "screening": 0.161, "electrons": "18 σ, 18 π, 5 δ", "spin": 5, "S²": 8.75, "highest_filled_level_eV": -3.95, "dipole_D": -0.07, "spin_in_other_methods": {"ωB97M-V": 3, "MP2": 3, "CCSD(T)": 3}, "next_configuration_eV": 0.64, "starts_tried": 17}, {"distance_Å": 0.4, "screening": 0.137, "electrons": "18 σ, 18 π, 5 δ", "spin": 5, "S²": 8.75, "highest_filled_level_eV": -3.79, "dipole_D": -0.02, "spin_in_other_methods": {"LDA": 3, "PBE0": 3, "ωB97M-V": 3, "MP2": 3, "CCSD(T)": 3}, "next_configuration_eV": 0.15, "starts_tried": 22}, {"distance_Å": 0.45, "screening": 0.115, "electrons": "19 σ, 18 π, 4 δ", "spin": 3, "S²": 3.77, "highest_filled_level_eV": -4.17, "dipole_D": 0.27, "next_configuration_eV": 0.28, "starts_tried": 20}, {"distance_Å": 0.5, "screening": 0.0968, "electrons": "19 σ, 18 π, 4 δ", "spin": 3, "S²": 3.77, "highest_filled_level_eV": -3.96, "dipole_D": 0.3, "next_configuration_eV": 0.34, "starts_tried": 20}, {"distance_Å": 0.6, "screening": 0.0676, "electrons": "19 σ, 18 π, 4 δ", "spin": 3, "S²": 3.76, "highest_filled_level_eV": -3.66, "dipole_D": 0.47, "spin_in_other_methods": {"ωB97M-V": 1, "MP2": 1, "CCSD(T)": 1}, "next_configuration_eV": 0.32, "starts_tried": 21}, {"distance_Å": 0.7, "screening": 0.0472, "electrons": "19 σ, 18 π, 4 δ", "spin": 3, "S²": 3.76, "highest_filled_level_eV": -3.4, "dipole_D": 0.68, "spin_in_other_methods": {"LDA": 1, "ωB97M-V": 1, "Hartree–Fock": 1, "MP2": 1, "CCSD(T)": 1}, "next_configuration_eV": 0.1, "starts_tried": 22}, {"distance_Å": 0.8, "screening": 0.0329, "electrons": "20 σ, 17 π, 4 δ", "spin": 1, "S²": 1.31, "highest_filled_level_eV": -4.22, "dipole_D": 0.82, "next_configuration_eV": 0.06, "starts_tried": 21}, {"distance_Å": 0.9, "screening": 0.0226, "electrons": "20 σ, 17 π, 4 δ", "spin": 1, "S²": 1.35, "highest_filled_level_eV": -4.06, "dipole_D": 0.92, "next_configuration_eV": 0.14, "starts_tried": 22}, {"distance_Å": 1.0, "screening": 0.0149, "electrons": "20 σ, 17 π, 4 δ", "spin": 1, "S²": 1.39, "highest_filled_level_eV": -3.91, "dipole_D": 0.98, "next_configuration_eV": 0.11, "starts_tried": 23}, {"distance_Å": 1.1, "screening": 0.00898, "electrons": "20 σ, 17 π, 4 δ", "spin": 1, "S²": 1.44, "highest_filled_level_eV": -3.79, "dipole_D": 1.01, "next_configuration_eV": 0.04, "starts_tried": 24}, {"distance_Å": 1.2, "screening": 0.00431, "electrons": "19 σ, 17 π, 5 δ", "spin": 3, "S²": 3.76, "highest_filled_level_eV": -3.22, "dipole_D": 1.17, "spin_in_other_methods": {"LDA": 1, "PBE0": 1, "ωB97M-V": 1, "Hartree–Fock": 1, "MP2": 1, "CCSD(T)": 1}, "next_configuration_eV": 0.02, "starts_tried": 25}, {"distance_Å": 1.3, "screening": 0.000535, "electrons": "19 σ, 17 π, 5 δ", "spin": 3, "S²": 3.76, "highest_filled_level_eV": -3.23, "dipole_D": 1.28, "spin_in_other_methods": {"LDA": 1, "PBE0": 1, "ωB97M-V": 1, "MP2": 1, "CCSD(T)": 1}, "next_configuration_eV": 0.08, "starts_tried": 22}, {"distance_Å": 1.4, "screening": -0.00243, "electrons": "19 σ, 17 π, 5 δ", "spin": 3, "S²": 3.76, "highest_filled_level_eV": -3.27, "dipole_D": 1.41, "spin_in_other_methods": {"LDA": 1, "ωB97M-V": 1, "MP2": 1, "CCSD(T)": 1}, "next_configuration_eV": 0.39, "starts_tried": 20}, {"distance_Å": 1.5, "screening": -0.00473, "electrons": "19 σ, 17 π, 5 δ", "spin": 3, "S²": 3.76, "highest_filled_level_eV": -3.33, "dipole_D": 1.59, "spin_in_other_methods": {"LDA": 1, "ωB97M-V": 1, "MP2": 1, "CCSD(T)": 1}, "next_configuration_eV": 0.31, "starts_tried": 19}]}, "convergence_with_the_basis": [{"distance_Å": 0.1, "r²SCAN_eV": {"double_zeta": 2817.1, "triple_zeta": 2815.7, "quadruple_zeta": 2815.6}, "triple_over_quadruple_in_%": 0.0}, {"distance_Å": 0.35, "r²SCAN_eV": {"double_zeta": 265.2, "triple_zeta": 265.0, "quadruple_zeta": 264.8}, "triple_over_quadruple_in_%": 0.1}, {"distance_Å": 0.8, "r²SCAN_eV": {"double_zeta": 23.73, "triple_zeta": 23.69, "quadruple_zeta": 23.63}, "triple_over_quadruple_in_%": 0.2}, {"distance_Å": 1.2, "r²SCAN_eV": {"double_zeta": 2.098, "triple_zeta": 2.068, "quadruple_zeta": 2.063}, "triple_over_quadruple_in_%": 0.2}], "against_VASP": {"about": "How close VASP's PAW files can come. These are other runs than those above: r²SCAN without spin and with Fermi smearing of 0.3 eV, for the pair and its atoms, so that both codes treat spin and occupations alike. The values are free energies. VASP had its PBE-made files, a cubic box of 11 Å and the stated cutoff. Its error is against PySCF with all electrons, and includes those of its frozen cores, its overlapping spheres, its cutoff and its box, and that of PySCF's basis. The box's reached 3.5% in tests with Cs, at 3 eV. VASP's error is given as a percentage only where the all-electron repulsion is over 3 eV. A null is a run that didn't converge or finish, as VASP's may not where its spheres overlap far.", "values": [{"distance_Å": 0.4, "all_electrons_eV": 196.1, "VASP_eV": {"H and Zr_sv at 400 eV": 158.3, "H_h_GW and Zr_sv_GW at 900 eV": 184.0}, "error_in_%": {"H and Zr_sv at 400 eV": -19.3, "H_h_GW and Zr_sv_GW at 900 eV": -6.2}}, {"distance_Å": 0.45, "all_electrons_eV": 146.7, "VASP_eV": {"H and Zr_sv at 400 eV": 124.7, "H_h_GW and Zr_sv_GW at 900 eV": 140.8}, "error_in_%": {"H and Zr_sv at 400 eV": -15.0, "H_h_GW and Zr_sv_GW at 900 eV": -4.0}}, {"distance_Å": 0.5, "all_electrons_eV": 110.5, "VASP_eV": {"H and Zr_sv at 400 eV": 99.45, "H_h_GW and Zr_sv_GW at 900 eV": 108.0}, "error_in_%": {"H and Zr_sv at 400 eV": -10.0, "H_h_GW and Zr_sv_GW at 900 eV": -2.3}}, {"distance_Å": 0.6, "all_electrons_eV": 63.68, "VASP_eV": {"H and Zr_sv at 400 eV": 63.4, "H_h_GW and Zr_sv_GW at 900 eV": 63.66}, "error_in_%": {"H and Zr_sv at 400 eV": -0.4, "H_h_GW and Zr_sv_GW at 900 eV": 0.0}}, {"distance_Å": 0.7, "all_electrons_eV": 37.44, "VASP_eV": {"H and Zr_sv at 400 eV": 39.6, "H_h_GW and Zr_sv_GW at 900 eV": 37.67}, "error_in_%": {"H and Zr_sv at 400 eV": 5.8, "H_h_GW and Zr_sv_GW at 900 eV": 0.6}}, {"distance_Å": 0.8, "all_electrons_eV": 22.22, "VASP_eV": {"H and Zr_sv at 400 eV": 24.03, "H_h_GW and Zr_sv_GW at 900 eV": 22.33}, "error_in_%": {"H and Zr_sv at 400 eV": 8.1, "H_h_GW and Zr_sv_GW at 900 eV": 0.5}}, {"distance_Å": 0.9, "all_electrons_eV": 12.98, "VASP_eV": {"H and Zr_sv at 400 eV": 14.0, "H_h_GW and Zr_sv_GW at 900 eV": 13.01}, "error_in_%": {"H and Zr_sv at 400 eV": 7.8, "H_h_GW and Zr_sv_GW at 900 eV": 0.3}}, {"distance_Å": 1.0, "all_electrons_eV": 7.114, "VASP_eV": {"H and Zr_sv at 400 eV": 7.576, "H_h_GW and Zr_sv_GW at 900 eV": 7.121}, "error_in_%": {"H and Zr_sv at 400 eV": 6.5, "H_h_GW and Zr_sv_GW at 900 eV": 0.1}}, {"distance_Å": 1.1, "all_electrons_eV": 3.243, "VASP_eV": {"H and Zr_sv at 400 eV": 3.429, "H_h_GW and Zr_sv_GW at 900 eV": 3.243}, "error_in_%": {"H and Zr_sv at 400 eV": 5.7, "H_h_GW and Zr_sv_GW at 900 eV": 0.0}}, {"distance_Å": 1.2, "all_electrons_eV": 0.627, "VASP_eV": {"H and Zr_sv at 400 eV": 0.703, "H_h_GW and Zr_sv_GW at 900 eV": 0.627}}, {"distance_Å": 1.3, "all_electrons_eV": -1.148, "VASP_eV": {"H and Zr_sv at 400 eV": -1.111, "H_h_GW and Zr_sv_GW at 900 eV": -1.147}}, {"distance_Å": 1.4, "all_electrons_eV": -2.333, "VASP_eV": {"H and Zr_sv at 400 eV": -2.312, "H_h_GW and Zr_sv_GW at 900 eV": -2.331}}, {"distance_Å": 1.5, "all_electrons_eV": -3.097, "VASP_eV": {"H and Zr_sv at 400 eV": -3.085, "H_h_GW and Zr_sv_GW at 900 eV": -3.095}}]}, "run_times": ["a free atom's levels in PySCF, in r²SCAN and then Hartree–Fock, to choose its frozen core, 2 runs (1 atoms): 2 to 7 s each on 16 vCPUs (AMD EPYC).", "all-electron runs of a free atom in PySCF: a search of its configurations in r²SCAN, and then LDA, PBE0, ωB97M-V, Hartree–Fock, MP2 and CCSD(T), 2 runs (1 atoms): 9 to 285 s each on 16 vCPUs (AMD EPYC).", "all-electron runs of the pair at each distance in PySCF: a search of its configurations in r²SCAN, and then LDA, PBE0, ωB97M-V, Hartree–Fock, MP2 and CCSD(T) (2 atoms): 3,220 s on 16 vCPUs (Intel Xeon).", "a search of the pair's configurations, in all-electron Hartree–Fock in PySCF (2 atoms): 355 s on 16 vCPUs (AMD EPYC).", "all-electron runs of a free atom in PySCF, from each high-spin filling of its s and d orbitals: r²SCAN, LDA, PBE0, ωB97M-V, Hartree–Fock, MP2 and CCSD(T) (1 atoms): 600 s on 16 vCPUs (AMD EPYC).", "all-electron r²SCAN single points without spin in PySCF, of the pair and its atoms (2 atoms): 33 s on 16 vCPUs (AMD EPYC)."]}